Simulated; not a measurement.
{"material": "amorphous SiO₂/largely crystalline HfO₂ with an oxide layer of 50% B and 50% V", "family": "dipole layers between amorphous silica and largely crystalline hafnia", "design": {"dopant": "B", "codopant": "V", "share": 50}, "added_cations_1e14_per_cm2": {"B": 3.63, "V": 3.63}, "method": "Learned potentials made this structure. NEP89 quenched the two films, and PET-MAD relaxed them, and then, with every mass set to 25 u, melted the middle of the stack at 5000 K, held it at 3200 K for 4.5 ps, cooled it to 1400 K in 9 ps and then to 100 K, and relaxed it. r²SCAN at 500 eV (PAW, Γ point, dipole correction) then relaxed it for up to 12 steps, towards 0.12 eV/Å. Atoms tagged 0 stayed where the potentials put them, and those tagged 2 moved as one body. The undoped stacks' and crystalline oxides' values were calculated beforehand in the DFT code, with the same PAW files. A threshold shift is the vacuum step of a blank, which is the same stack with a layer of HfO₂, less this stack's.", "check_against_measurements": "This method missed its check: for six elements, differences between mean shifts were 0.32 V off, where 0.25 was allowed and predicting no change gives 0.44. That supports a large change's direction, and not its size. The other quantities are unchecked. No measured shift was compared for B. No measured shift was compared for V.", "limits": "There is no silicon channel, gate metal or fixed charge, and the layer was put at the interface by hand. The potentials have no explicit long-range electrostatics. PET-MAD's energies favour large dipoles more than r²SCAN's do, so it probably exaggerates differences between layers. The slab's free faces can set its gap. The melt's height is fixed by an assumed volume for each oxide, which the added thickness mostly repeats.", "note": "This is one small glass. Its step scatters from glass to glass by 0.6 to 1.2 V, depending on the layer, so only the mean of many is a prediction. A state's shares are as the DFT code divides it among the atoms, and another division would give other shares.", "zero_of_the_shifts": "The blank only adds HfO₂ to HfO₂, which should shift nothing, yet its vacuum step lies 0.26 ± 0.05 V from that of the stack with no layer, for an unknown cause. So the zero of these shifts is unsure by about that much, and those from the blank were mostly more negative than the measured ones. This layer's mean shift is negative from the blank and positive from the stack with no layer, so the calculation doesn't show which way it moves a threshold.", "threshold_shift_of_all_cells_V": {"mean": -0.164, "standard_error": 0.074, "cells": 119, "mean_from_the_stack_with_no_layer": 0.111}, "r2SCAN": {"vacuum_step_hafnia_less_silica_eV": -1.972, "slab_gap_eV": 2.087, "highest_filled_state_shares": {"O": 0.95, "Si": 0.0, "Hf": 0.05, "B": 0.0, "V": 0.0}, "lowest_empty_state_shares": {"O": 0.25, "Si": 0.0, "Hf": 0.03, "B": 0.0, "V": 0.72}, "threshold_shift_V": 0.62, "largest_force_left_eV_per_angstrom": 0.109, "dopants": {"B": {"effective_coordination_number": 2.97, "oxygen_bond_angstrom": 1.37, "share_of_its_oxygens_on_Si": 0.17, "share_of_its_oxygens_on_Hf": 0.75}, "V": {"effective_coordination_number": 3.85, "oxygen_bond_angstrom": 1.712, "share_of_its_oxygens_on_Si": 0.0, "share_of_its_oxygens_on_Hf": 0.73}}, "Si_O_Si_bridges": 46, "oxygens_on_one_Si": 4, "O_O_bonds": 0}, "structure_from_the_learned_potentials": {"cell_angstrom": [10.5, 10.5, 29.0], "elements": "O O O O Si O O Si O Si O Si O O O O O Si Si O O Si Si Si O Si O O O Si O O O Si Si O O O Si O Si O O Si O Si O O Si O O O O O Si O O O O O O Si O Si Si O O O Si O O Si O O Hf O O O O O Hf O Hf Hf O O O Hf Hf O Hf Hf O O Hf Hf O O O O O O O O O Hf O O Hf Hf O O O O O O O Hf O O O Hf Hf Hf O Hf Hf O O O Hf O O O Hf O O O Hf O Hf O Hf O B V O O B O V O B O O O O O O O V B V O O O O O", "tags": "111010101100111010101010011111110101000001110000000000011001110011110001112212122212112122222111111122121221212212112121112111222212211221112122111111111111111111111111", "positions_angstrom": [[1.893, 3.12, 11.398], [7.643, 8.226, 9.624], [9.908, 2.207, 11.969], [5.884, 2.443, 5.452], [0.831, 1.878, 11.279], [0.564, 1.267, 5.367], [7.962, 0.333, 13.381], [8.22, 1.629, 8.252], [8.916, 6.044, 9.247], [2.994, 4.206, 10.744], [4.979, 0.571, 7.217], [3.121, 4.092, 7.635], [6.925, 8.822, 12.076], [0.627, 9.348, 9.73], [1.353, 8.064, 11.884], [8.508, 2.124, 5.212], [9.542, 9.335, 11.896], [9.2, 8.319, 5.829], [1.569, 8.277, 8.949], [8.0, 7.351, 5.223], [5.566, 0.935, 9.812], [5.835, 0.018, 8.47], [6.785, 7.696, 10.911], [1.862, 1.843, 8.729], [3.276, 1.653, 5.583], [4.492, 7.882, 8.989], [8.343, 1.854, 9.833], [3.106, 4.709, 9.162], [10.292, 5.936, 11.555], [1.238, 6.584, 11.167], [8.484, 4.137, 10.949], [1.196, 6.82, 9.556], [7.012, 6.582, 7.5], [8.866, 5.664, 10.824], [3.934, 6.487, 6.122], [3.103, 8.552, 9.446], [9.583, 1.3, 7.449], [5.411, 6.386, 5.427], [4.66, 1.943, 6.402], [0.157, 7.94, 5.18], [6.974, 6.236, 5.899], [1.231, 0.368, 11.792], [3.136, 1.569, 9.661], [8.501, 2.587, 11.256], [1.915, 0.639, 7.638], [9.534, 1.0, 5.845], [1.792, 3.168, 7.767], [2.84, 7.321, 5.262], [8.152, 7.243, 8.46], [7.395, 0.229, 8.064], [2.162, 9.77, 5.377], [4.149, 7.168, 7.563], [7.429, 4.682, 5.581], [3.195, 5.057, 6.347], [1.643, 8.293, 5.76], [4.302, 1.121, 12.12], [5.301, 7.274, 10.303], [9.048, 9.944, 5.578], [7.467, 2.858, 7.494], [7.608, 6.435, 11.508], [4.428, 3.401, 10.885], [8.263, 9.326, 12.896], [4.41, 3.12, 7.491], [1.981, 0.748, 5.992], [4.42, 1.754, 10.644], [0.57, 1.807, 9.675], [5.52, 8.996, 8.519], [2.233, 0.73, 16.936], [7.337, 3.072, 5.886], [9.196, 7.953, 7.432], [1.437, 8.235, 7.356], [0.575, 9.425, 11.368], [2.297, 3.315, 18.082], [8.06, 0.002, 19.221], [2.231, 0.493, 23.392], [0.479, 6.892, 23.816], [4.166, 6.432, 13.563], [2.234, 9.74, 21.808], [5.674, 1.668, 18.611], [5.732, 9.747, 21.804], [9.23, 0.494, 23.39], [5.732, 7.22, 22.005], [9.469, 1.255, 19.899], [5.731, 0.497, 23.389], [6.759, 3.452, 17.318], [4.926, 9.411, 15.071], [5.731, 1.97, 21.999], [4.149, 1.75, 13.984], [7.482, 8.334, 22.288], [7.482, 4.451, 23.761], [5.731, 5.746, 23.393], [0.483, 3.079, 22.29], [3.982, 4.45, 23.765], [0.642, 0.471, 19.63], [6.895, 5.47, 16.837], [6.473, 1.634, 16.497], [4.921, 9.795, 17.76], [0.615, 8.336, 20.252], [10.134, 5.288, 17.743], [4.031, 3.478, 20.054], [0.481, 4.449, 23.761], [9.232, 7.215, 21.995], [9.454, 2.403, 18.191], [7.484, 6.894, 23.815], [8.599, 8.549, 14.273], [7.482, 3.084, 22.287], [2.231, 7.212, 22.002], [1.729, 8.566, 17.999], [3.98, 8.332, 22.292], [9.295, 4.46, 19.519], [7.482, 9.701, 23.763], [0.48, 9.699, 23.759], [7.756, 2.97, 20.181], [2.231, 1.962, 22.0], [3.559, 0.618, 19.619], [2.414, 1.054, 14.565], [3.979, 6.892, 23.82], [6.009, 3.652, 19.293], [9.232, 1.965, 22.001], [7.084, 8.568, 19.988], [4.014, 8.671, 20.155], [2.038, 4.362, 19.703], [3.981, 3.083, 22.29], [8.658, 8.728, 16.227], [8.402, 2.056, 15.738], [0.392, 7.276, 18.58], [2.231, 5.743, 23.394], [5.731, 4.498, 21.806], [3.981, 1.642, 23.816], [3.983, 9.701, 23.765], [3.52, 1.806, 17.984], [7.48, 1.644, 23.814], [9.229, 9.743, 21.805], [0.667, 2.078, 15.744], [5.371, 10.057, 19.73], [9.232, 4.492, 21.804], [0.481, 1.64, 23.819], [0.348, 5.67, 19.992], [2.108, 9.61, 19.616], [10.091, 7.198, 16.465], [9.231, 5.745, 23.388], [6.937, 7.575, 16.573], [0.482, 8.329, 22.287], [2.234, 4.491, 21.809], [7.164, 1.413, 13.32], [4.224, 5.166, 14.495], [0.339, 3.122, 20.201], [2.487, 5.578, 11.487], [8.102, 9.102, 19.25], [7.077, 10.11, 16.453], [9.746, 1.622, 16.605], [5.777, 5.112, 15.245], [1.802, 1.226, 15.747], [2.404, 6.088, 18.593], [4.982, 5.138, 18.046], [8.982, 8.382, 18.464], [3.058, 5.326, 15.917], [7.273, 2.298, 12.289], [9.758, 10.435, 16.649], [6.222, 1.622, 14.324], [5.563, 8.908, 16.437], [9.647, 5.89, 16.61], [3.653, 6.023, 17.373], [4.348, 7.444, 16.896], [8.628, 5.37, 15.912], [3.858, 3.659, 13.688], [4.534, 1.967, 16.162], [7.512, 5.247, 18.908]]}, "structure_after_r2SCAN": {"cell_angstrom": [10.5, 10.5, 29.0], "elements": "O O O O Si O O Si O Si O Si O O O O O Si Si O O Si Si Si O Si O O O Si O O O Si Si O O O Si O Si O O Si O Si O O Si O O O O O Si O O O O O O Si O Si Si O O O Si O O Si O O Hf O O O O O Hf O Hf Hf O O O Hf Hf O Hf Hf O O Hf Hf O O O O O O O O O Hf O O Hf Hf O O O O O O O Hf O O O Hf Hf Hf O Hf Hf O O O Hf O O O Hf O O O Hf O Hf O Hf O B V O O B O V O B O O O O O O O V B V O O O O O", "tags": "111010101100111010101010011111110101000001110000000000011001110011110001112212122212112122222111111122121221212212112121112111222212211221112122111111111111111111111111", "positions_angstrom": [[1.863, 3.13, 11.395], [7.623, 8.221, 9.616], [9.896, 2.223, 11.966], [5.884, 2.443, 5.452], [0.815, 1.885, 11.269], [0.564, 1.267, 5.367], [7.932, 0.348, 13.301], [8.22, 1.629, 8.252], [8.922, 6.061, 9.253], [2.973, 4.201, 10.742], [4.979, 0.571, 7.217], [3.121, 4.092, 7.635], [6.876, 8.833, 12.028], [0.633, 9.376, 9.702], [1.314, 8.079, 11.867], [8.508, 2.124, 5.212], [9.506, 9.37, 11.79], [9.2, 8.319, 5.829], [1.558, 8.278, 8.942], [8.0, 7.351, 5.223], [5.563, 0.948, 9.809], [5.835, 0.018, 8.47], [6.752, 7.68, 10.886], [1.862, 1.843, 8.729], [3.276, 1.653, 5.583], [4.474, 7.872, 8.988], [8.346, 1.842, 9.832], [3.12, 4.7, 9.166], [10.259, 5.961, 11.572], [1.199, 6.594, 11.155], [8.488, 4.147, 10.91], [1.146, 6.832, 9.546], [7.012, 6.582, 7.5], [8.849, 5.678, 10.824], [3.934, 6.487, 6.122], [3.086, 8.524, 9.464], [9.583, 1.3, 7.449], [5.411, 6.386, 5.427], [4.66, 1.943, 6.402], [0.157, 7.94, 5.18], [6.974, 6.236, 5.899], [1.209, 0.376, 11.798], [3.122, 1.563, 9.675], [8.506, 2.607, 11.228], [1.915, 0.639, 7.638], [9.534, 1.0, 5.845], [1.792, 3.168, 7.767], [2.84, 7.321, 5.262], [8.152, 7.243, 8.46], [7.395, 0.229, 8.064], [2.162, 9.77, 5.377], [4.149, 7.168, 7.563], [7.429, 4.682, 5.581], [3.195, 5.057, 6.347], [1.643, 8.293, 5.76], [4.29, 1.02, 12.103], [5.282, 7.234, 10.285], [9.048, 9.944, 5.578], [7.467, 2.858, 7.494], [7.584, 6.438, 11.504], [4.393, 3.374, 10.934], [8.234, 9.356, 12.784], [4.41, 3.12, 7.491], [1.981, 0.748, 5.992], [4.406, 1.734, 10.655], [0.564, 1.807, 9.67], [5.492, 9.006, 8.552], [2.31, 0.793, 17.187], [7.337, 3.072, 5.886], [9.196, 7.953, 7.432], [1.437, 8.235, 7.356], [0.559, 9.443, 11.332], [2.367, 3.483, 17.903], [8.091, 0.068, 19.074], [2.343, 0.589, 23.172], [0.59, 6.988, 23.596], [4.207, 5.99, 13.275], [2.346, 9.836, 21.588], [5.836, 1.747, 18.506], [5.844, 9.843, 21.584], [9.342, 0.59, 23.17], [5.843, 7.316, 21.785], [9.528, 1.331, 19.723], [5.843, 0.593, 23.168], [6.813, 3.573, 17.178], [4.959, 9.782, 14.9], [5.843, 2.066, 21.778], [4.168, 1.346, 14.041], [7.594, 8.43, 22.068], [7.594, 4.548, 23.541], [5.843, 5.843, 23.173], [0.594, 3.176, 22.07], [4.094, 4.547, 23.544], [0.705, 0.57, 19.526], [6.95, 5.578, 16.607], [6.564, 1.743, 16.384], [4.993, 9.83, 17.599], [0.781, 8.456, 20.016], [10.235, 5.372, 17.538], [4.142, 3.55, 19.783], [0.593, 4.546, 23.541], [9.344, 7.311, 21.775], [9.486, 2.435, 17.999], [7.596, 6.99, 23.595], [8.604, 8.562, 14.141], [7.594, 3.18, 22.067], [2.343, 7.309, 21.782], [1.819, 8.672, 17.735], [4.092, 8.428, 22.072], [9.398, 4.588, 19.321], [7.593, 9.798, 23.543], [0.592, 9.795, 23.538], [7.873, 3.092, 19.981], [2.343, 2.059, 21.78], [3.732, 0.739, 19.557], [2.455, 0.714, 14.776], [4.091, 6.988, 23.6], [6.151, 3.805, 19.118], [9.344, 2.062, 21.78], [7.215, 8.593, 19.843], [4.119, 8.777, 19.932], [2.103, 4.533, 19.488], [4.093, 3.179, 22.07], [8.699, 8.804, 16.068], [8.489, 2.169, 15.54], [0.503, 7.4, 18.356], [2.343, 5.839, 23.173], [5.842, 4.594, 21.586], [4.092, 1.739, 23.596], [4.094, 9.797, 23.545], [3.672, 2.026, 18.0], [7.592, 1.74, 23.593], [9.341, 9.839, 21.585], [0.855, 2.091, 15.77], [5.506, 10.173, 19.564], [9.344, 4.588, 21.584], [0.593, 1.737, 23.599], [0.437, 5.807, 19.795], [2.226, 9.763, 19.325], [10.158, 7.303, 16.285], [9.343, 5.842, 23.167], [6.94, 7.689, 16.372], [0.594, 8.425, 22.067], [2.345, 4.588, 21.588], [7.17, 1.454, 13.263], [4.284, 4.868, 14.375], [0.427, 3.249, 19.971], [2.432, 5.576, 11.453], [8.19, 9.166, 19.09], [7.127, 10.192, 16.32], [9.816, 1.695, 16.424], [5.869, 5.0, 15.072], [1.895, 1.122, 15.923], [2.496, 6.243, 18.366], [5.084, 5.376, 17.874], [9.072, 8.48, 18.286], [3.164, 5.301, 15.785], [7.266, 2.343, 12.25], [9.803, 10.507, 16.475], [6.249, 1.67, 14.28], [5.583, 9.059, 16.228], [9.723, 5.994, 16.425], [3.736, 6.169, 17.134], [4.361, 7.584, 16.505], [8.693, 5.483, 15.73], [3.833, 3.301, 13.792], [4.592, 1.979, 16.162], [7.612, 5.365, 18.7]]}, "run_times": ["melt and quench of 2 cells with the learned potential PET-MAD, 64 runs (168 atoms): 3,073 to 8,856 s each on 4 vCPUs (AMD EPYC, Intel Xeon).", "r²SCAN relaxation, 128 runs (168 atoms): 133 to 904 s each on 16 vCPUs (AMD EPYC, Intel Xeon).", "HSE06 single point, 4 runs (168 atoms): 426 to 1,150 s each on 16 vCPUs (AMD EPYC, Intel Xeon)."]}